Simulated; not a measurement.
{"reaction": "[Hg(C₂H₃O₂)(H₂O)₃]⁺ + C₂H₃O₂⁻ + H₂O ⇌ [Hg(C₂H₃O₂)₂(H₂O)₄]", "what": "Binding of C₂H₃O₂⁻, to give Hg(II) with 2 × acetate, at a net charge of 0", "ligand": {"name": "acetate", "as_a_neutral_molecule": "C₂H₄O₂", "SMILES_without_its_movable_protons,_and_with_its_donors_numbered": "[O-:1]C(C)=[O:2]"}, "about": "An equilibrium in water at 25 °C and infinite dilution, of the sort that decides what wet etches, cleans and polishes dissolve and keep in solution. A complex here has one central atom, and is given in its lowest form found, with whatever number of bound waters that has. Ions and ligands are crossed to fill series, so many of these species would really precipitate, polymerise or react further, or form too slowly to be seen, and none of that is considered.", "series": ["Binding of C₂H₃O₂⁻, to give M(II) with 2 × acetate, at a net charge of 0", "Binding of L, with a charge of −1, to give Hg(II) with 2 × L, at a net charge of 0", "Binding of C₂H₃O₂⁻, to give Hg(II) with n × acetate, at a net charge of +2 − n"], "method": {"solvent": "There are two models of the water, both inside a continuum. The fuller one gives each solute 12 explicit outer waters, beyond any that are bound to its centre. The other has no outer waters. The continuum has no hydrogen bonds, and hydrates small or highly charged ions too weakly, so without outer waters a reaction that neutralises charge is often too favourable by many powers of ten.", "structures": "The learned potential OrbMol-v2, with a cheap continuum and corrections from DFT, searched the number of bound waters, the donors, the protons' places, the shape and the conformation. The lowest forms were then relaxed in B3LYP-D4 by PySCF, in C-PCM water with SMD's radii, with def2-SVP on H to F, def2-TZVP on heavier atoms (less the main groups' f functions), and diffuse functions on N, chalcogens and halogens. They were ranked by their free energy in ωB97M-V, the main method, less 8 kJ/mol for each bound water, which is our estimate of its gain from outer waters. The lowest was given outer waters, as were any close second and any likely form with one or two more bound waters, which may last only among outer ones. The lowest of those was then taken, by that method and the potential's vibrations, or by DFT's own where those were in doubt. It's used in every method. The model with no outer waters uses the form from which that cluster was begun, which needn't be its own lowest. Except under its clusters, a species is described below as it is with no outer waters.", "outer_waters": "The learned potential searched about 250 arrangements of the outer waters on that form, and B3LYP-D4 relaxed the whole of the likeliest cluster in which the solute keeps its protons and ligands. Its vibrations are from one-sided differences of DFT's forces, less the potential's estimate of their anharmonic error. A solute X has the chemical potential of X(H₂O)₁₂, less that of (H₂O)₁₂ at a twelfth of the liquid's concentration. One minimum so stands for the liquid's many arrangements. Bound waters may come off as it relaxes, which leaves more than 12 outer ones, and those further ones are subtracted at water's own chemical potential. The solute's conformation isn't searched again among the waters, so it may keep an inner hydrogen bond that they would really open. A free ligand, or an ion with only water's ligands, usually has the mean of two or three independent searches. Any CCSD(T) value with outer waters is ωB97M-V's, plus what CCSD(T) changes in the reaction without them, in which each proton is for this counted as H₃O⁺ less H₂O. There is none if a species has another form among the waters.", "free_energies": "All methods share the terms for nuclear motion: a rigid rotor with B3LYP-D4's unscaled harmonic vibrations, from differences of its forces, with Grimme's free-rotor entropy for modes under about 100 cm⁻¹. Small imaginary wavenumbers, which waters' nearly free turns often give, count as real. The terms include the spin's multiplicity and the symmetry number, which for a complex and its clusters is that of its donors on the nearest ideal polyhedron, halved if it's chiral and its ligand isn't. A linear complex has the whole molecule's, if that is larger. Other forms, conformers and orbital degeneracy aren't counted. Solutes are at 1 mol/L, and water is the pure liquid.", "energies": "Final energies are single points by PySCF, in the def2-TZVPD basis with density fitting, in SMD's continuum of water at 25 °C, with SMD18's radii for Br and I and at least 2 Å for each metal. Elements past Kr have def2's scalar-relativistic core potentials, and there is no other relativity, no spin–orbit coupling and no counterpoise correction. The second continuum is C-PCM, with 1.2 times the van der Waals radii (1.32 Å for H, and at least 2.4 Å for metals) and no surface tensions. The values in a vacuum are on the same structures. There most ions with two or more negative charges don't bind their last electrons, which only the basis holds in. CCSD(T) is a composite estimate of its basis limit in a vacuum, with ωB97M-V's solvation energy added: Hartree–Fock in quadruple zeta, MP2's correlation extrapolated from triple and quadruple zeta (both by PySCF), and Psi4's DLPNO-CCSD(T) less its local MP2 in triple zeta, with its normal cut-offs, but for a tight one on pairs and looser ones on triples. The bases are jun-cc-pV(n+d)Z for H, B to F and Al to Cl, cc-pwCVnZ for the d block, and aug-cc-pwCVnZ less its highest diffuse shell for the heavier p block, with core potentials from Cu on. The d block's outer cores and the heavier p block's d shells are correlated, and other cores are frozen. On 14 small reactions of ours, the local approximation was 0.014 eV (0.6% of their mean size) from canonical CCSD(T) on average, and at most 0.04 eV (3%), and bound every complex a little too weakly.", "water": "With outer waters, a water molecule's chemical potential is the step from (H₂O)₁₂ to (H₂O)₁₃, by the means of about 16 searches of each. Without them, it's that of one molecule in the continuum, at 55.34 mol/L.", "properties": "Charges, spins and Wiberg's bond orders are of ωB97M-V's orbitals in SMD, in intrinsic atomic orbitals that are built on the free atoms' Hartree–Fock orbitals. The frontier levels are that calculation's too, where the lowest empty one is often a diffuse state, and the dipole is about the centre of mass.", "tests": "Of 464 species that were searched again with twice the starts, 13 came out over 14 kJ/mol lower with outer waters, which is 2.5 powers of ten in a constant, and 13 as much higher. The largest fall was 25 kJ/mol. Of 925 searches of outer waters on ions that had several, 1 ended over 25 kJ/mol above their middle one, or the lower of two. Such a stray is left out, but wouldn't be noticed in a complex with a ligand, which nearly always has only one. In 189 reactions with no outer waters, ωB97M-V/def2-QZVPPD was 2.9 kJ/mol from the main method on average (4.2% of their free energies' mean size). In 189 reactions with no outer waters, ωB97M-V by Psi4 was 0.9 kJ/mol from the main method on average (1.3% of their free energies' mean size).", "runs": "The runs below include those on rival forms, whose warnings needn't apply to the forms that are used."}, "doubts": ["Some of these results are doubtful; see the notes after them."], "results": [{"model": "with 12 outer waters", "equation": "[Hg(C₂H₃O₂)(H₂O)₃]⁺ + C₂H₃O₂⁻ + H₂O ⇌ [Hg(C₂H₃O₂)₂(H₂O)₄]", "known_error": "Against 553 binding constants that were measured, or follow from measured constants, ωB97M-V's values with 12 outer waters were 2.5 powers of ten off on average (50% of their mean size), with a mean error of +1.8. The other methods' average misses were: PBE0-D3(BJ) 3.3, r²SCAN-D4 2.9, CCSD(T) 2.5 (on 131). Between like-charged cases that differ only in the ion or the ligand, the 2741 changes were off by 67% of their measured mean size, and 92% of the 1754 of a power of ten or more had the right sign. Within one oxidation state, the 2708 changes were off by 67% of their measured mean size, and 92% of the 1736 of a power of ten or more had the right sign. The check of ωB97M-V, whose marks were 2 powers of ten, 50% and 85%, was missed. For the 270 with a ligand that we class, like this one, as binding by one donor, the mean error was +0.3, with a standard deviation of 1.9. For the 47 with this case's charges, the mean error was +0.0, with a standard deviation of 2.1. For the 16 with this ion, the mean error was +0.4, with a standard deviation of 3.3. For the 17 with this ligand, the mean error was +0.6, with a standard deviation of 1.3.", "scatter": "Independent searches of one solute's outer waters scatter by about 6 kJ/mol, which here is a standard deviation of about 1.5 in the value.", "log₁₀ K of binding": {"ωB97M-V": 3.6, "PBE0-D3(BJ)": 2.9, "r²SCAN-D4": 3.7}, "agreement": "The 3 methods agree in sign, and span 0.8, or 22% of ωB97M-V's value. They share the structures and the model of the water, whose errors aren't in that spread."}, {"model": "with no outer waters", "equation": "[Hg(C₂H₃O₂)(H₂O)₃]⁺ + C₂H₃O₂⁻ ⇌ [Hg(C₂H₃O₂)₂(H₂O)₂] + H₂O", "known_error": "Against 553 binding constants that were measured, or follow from measured constants, ωB97M-V's values with no outer waters were 9.3 powers of ten off on average (185% of their mean size), with a mean error of +9.3. The other methods' average misses were: PBE0-D3(BJ) 10.0, r²SCAN-D4 10.1, LC-ωPBE-D3(BJ) 10.4, CCSD(T) 9.1 (on 188). Between like-charged cases that differ only in the ion or the ligand, the 2741 changes were off by 121% of their measured mean size, and 93% of the 1754 of a power of ten or more had the right sign. Within one oxidation state, the 2708 changes were off by 120% of their measured mean size, and 93% of the 1736 of a power of ten or more had the right sign. The check of ωB97M-V, whose marks were 2 powers of ten, 50% and 85%, was missed. For the 270 with a ligand that we class, like this one, as binding by one donor, the mean error was +6.9, with a standard deviation of 5.1. For the 47 with this case's charges, the mean error was +7.4, with a standard deviation of 4.2. For the 16 with this ion, the mean error was +5.6, with a standard deviation of 5.1. For the 17 with this ligand, the mean error was +5.8, with a standard deviation of 2.4.", "log₁₀ K of binding": {"ωB97M-V": 10.4, "PBE0-D3(BJ)": 11.8, "r²SCAN-D4": 12.5, "LC-ωPBE-D3(BJ)": 11.0, "CCSD(T)": 12.2}, "agreement": "The 5 methods agree in sign, and span 2.1, or 20% of ωB97M-V's value. They share the structures and the model of the water, whose errors aren't in that spread.", "in_another_continuum": {"ωB97M-V in C-PCM": 16.5}}], "free_energy's_parts_kJ_per_mol": {"ωB97M-V energy in a vacuum": -612.2, "ωB97M-V SMD solvation": 533.5, "B3LYP-D4 nuclear motion, with spin and symmetry": 19.1, "total with no outer waters": -59.6, "ωB97M-V change to the model with outer waters": 38.9, "total with 12 outer waters": -20.7}, "species": [{"species": "[Hg(C₂H₃O₂)(H₂O)₃]⁺", "spin": "singlet", "coordination_number": 5, "shape": "irregular, and nearest to trigonal bipyramidal", "bonds_to_the_centre": [{"donor": "carboxyl O of C₂H₃O₂", "B3LYP-D4_lengths_Å": [2.142, 2.787], "ωB97M-V_bond_orders": [0.34, 0.05]}, {"donor": "H₂O", "B3LYP-D4_lengths_Å": [2.318, 2.396, 2.399], "ωB97M-V_bond_orders": [0.15, 0.11, 0.11]}], "ωB97M-V_charges_e": {"Hg": 1.47, "C₂H₃O₂": -0.71, "H₂O, on average": 0.08}, "most_positive_proton": {"on": "O", "ωB97M-V_charge_e": 0.441, "B3LYP-D4_bond_length_Å": 0.973}, "ωB97M-V_levels_eV": {"highest filled": -10.437, "lowest empty": -0.37}, "ωB97M-V_dipole_D": 11.92, "ωB97M-V_SMD_solvation_energy_kJ_per_mol": -353.4, "CCSD_T1_diagnostic": 0.0167, "B3LYP-D4_zero_point_energy_kJ_per_mol": 321.1, "symmetry_number": 1, "searched": {"relaxations by the learned potential": 176, "constitutions ranked by DFT": 20, "forms that DFT began to relax": 9}, "other_forms": [{"form": "[Hg(C₂H₃O₂)(H₂O)₅]⁺", "spin": "singlet", "shape": "octahedral", "donors": {"carboxyl O of C₂H₃O₂": 1, "H₂O": 5}, "free_energy_above_it_with_no_outer_waters_kJ_per_mol": {"ωB97M-V": 9.8, "PBE0-D3(BJ)": 12.7, "r²SCAN-D4": 4.3, "LC-ωPBE-D3(BJ)": 18.4}}, {"form": "[Hg(C₂H₃O₂)(H₂O)₄]⁺", "spin": "singlet", "shape": "square pyramidal", "donors": {"carboxyl O of C₂H₃O₂": 1, "H₂O": 4}, "free_energy_above_it_with_no_outer_waters_kJ_per_mol": {"ωB97M-V": 7.1, "PBE0-D3(BJ)": 6.2, "r²SCAN-D4": 4.2, "LC-ωPBE-D3(BJ)": 9.6}}], "forms_compared_with_outer_waters": {"about": "Each is from its own search, and as DFT left it. Their free energies are by ωB97M-V and the learned potential's vibrations, and are unsure by about 10 kJ/mol. ", "forms": [{"form": "[Hg(C₂H₃O₂)(H₂O)₃]⁺", "spin": "singlet", "shape": "tetrahedral", "donors": {"carboxyl O of C₂H₃O₂": 1, "H₂O": 3}, "free_energy_kJ_per_mol": 0}, {"form": "[Hg(C₂H₃O₂)(H₂O)₅]⁺", "spin": "singlet", "shape": "octahedral", "donors": {"carboxyl O of C₂H₃O₂": 1, "H₂O": 5}, "free_energy_kJ_per_mol": 5}]}, "its_clusters_with_outer_waters": [{"its_form_in_this_cluster": {"form": "[Hg(C₂H₃O₂)(H₂O)₃]⁺", "spin": "singlet", "shape": "tetrahedral", "donors": {"carboxyl O of C₂H₃O₂": 1, "H₂O": 3}}, "hydrogen_bonds_given_to_the_outer_waters": 6, "hydrogen_bonds_taken_from_them": 4, "ωB97M-V_charge_on_them_e": 0.28, "B3LYP-D4_bonds_to_the_centre_Å": {"carboxyl O of C₂H₃O₂": [2.171], "H₂O": [2.271, 2.281, 2.449]}, "ωB97M-V_chemical_potential_less_that_with_no_outer_waters_kJ_per_mol": -15.4}]}, {"species": "C₂H₃O₂⁻", "spin": "singlet", "ωB97M-V_most_negative_donor's_charge_e": -0.8, "ωB97M-V_levels_eV": {"highest filled": -9.431, "lowest empty": 1.207}, "ωB97M-V_dipole_D": 5.56, "ωB97M-V_SMD_solvation_energy_kJ_per_mol": -301.2, "CCSD_T1_diagnostic": 0.0168, "B3LYP-D4_zero_point_energy_kJ_per_mol": 126.5, "symmetry_number": 1, "searched": {"relaxations by the learned potential": 132, "constitutions ranked by DFT": 1, "forms that DFT began to relax": 1}, "its_clusters_with_outer_waters": [{"hydrogen_bonds_given_to_the_outer_waters": 0, "hydrogen_bonds_taken_from_them": 5, "ωB97M-V_charge_on_them_e": -0.38, "ωB97M-V_chemical_potential_less_that_with_no_outer_waters_kJ_per_mol": -10.3}, {"hydrogen_bonds_given_to_the_outer_waters": 0, "hydrogen_bonds_taken_from_them": 6, "ωB97M-V_charge_on_them_e": -0.39, "ωB97M-V_chemical_potential_less_that_with_no_outer_waters_kJ_per_mol": -15.6}, {"hydrogen_bonds_given_to_the_outer_waters": 0, "hydrogen_bonds_taken_from_them": 5, "ωB97M-V_charge_on_them_e": -0.39, "ωB97M-V_chemical_potential_less_that_with_no_outer_waters_kJ_per_mol": -14.6}]}, {"species": "[Hg(C₂H₃O₂)₂(H₂O)₂]", "spin": "singlet", "coordination_number": 4, "shape": "distorted seesaw", "opposite_each_other": ["carboxyl O of C₂H₃O₂ and carboxyl O of C₂H₃O₂"], "bonds_to_the_centre": [{"donor": "carboxyl O of C₂H₃O₂", "B3LYP-D4_lengths_Å": [2.081, 2.084], "ωB97M-V_bond_orders": [0.34, 0.35]}, {"donor": "H₂O", "B3LYP-D4_lengths_Å": [2.63, 2.679], "ωB97M-V_bond_orders": [0.04, 0.04]}], "ωB97M-V_charges_e": {"Hg": 1.39, "C₂H₃O₂, on average": -0.69, "H₂O, on average": -0.01}, "most_positive_proton": {"on": "O", "ωB97M-V_charge_e": 0.422, "B3LYP-D4_bond_length_Å": 0.971}, "ωB97M-V_levels_eV": {"highest filled": -10.346, "lowest empty": 0.258}, "ωB97M-V_dipole_D": 4.77, "ωB97M-V_SMD_solvation_energy_kJ_per_mol": -90.3, "CCSD_T1_diagnostic": 0.0165, "B3LYP-D4_zero_point_energy_kJ_per_mol": 386.8, "symmetry_number": 2, "searched": {"relaxations by the learned potential": 220, "constitutions ranked by DFT": 26, "forms that DFT began to relax": 9}, "other_forms": [{"form": "[Hg(C₂H₃O₂)₂(H₂O)]", "spin": "singlet", "shape": "T-shaped", "donors": {"carboxyl O of C₂H₃O₂": 2, "H₂O": 1}, "free_energy_above_it_with_no_outer_waters_kJ_per_mol": {"ωB97M-V": -8.2, "PBE0-D3(BJ)": -9.6, "r²SCAN-D4": -6.3, "LC-ωPBE-D3(BJ)": -11.6}}, {"form": "[Hg(C₂H₃O₂)₂]", "spin": "singlet", "shape": "linear", "donors": {"carboxyl O of C₂H₃O₂": 2}, "free_energy_above_it_with_no_outer_waters_kJ_per_mol": {"ωB97M-V": -9.9, "PBE0-D3(BJ)": -14.0, "r²SCAN-D4": -6.9, "LC-ωPBE-D3(BJ)": -16.6}}], "B3LYP-D4_harmonic_wavenumbers_cm⁻¹": "34i 32i 12 19 33 37 40 48 52 90 110 115 132 143 169 189 255 299 315 331 355 390 512 540 611 615 674 701 754 948 952 1014 1019 1045 1047 1311 1319 1372 1376 1406 1408 1424 1424 1572 1585 1628 1640 3049 3050 3134 3134 3172 3172 3453 3759 3812 3837", "B3LYP-D4_atoms_Å": "Hg 0.000 0.000 0.000; O -1.224 1.472 0.817; C -1.245 1.694 2.102; C -2.118 2.858 2.504; O -0.606 1.036 2.934; H -2.233 2.896 3.594; H -3.100 2.782 2.017; H -1.645 3.790 2.154; O 0.522 -0.248 -2.871; C 1.026 -1.254 -2.360; C 1.733 -2.317 -3.163; O 0.985 -1.490 -1.074; H 2.732 -2.501 -2.741; H 1.816 -2.018 -4.215; H 1.165 -3.258 -3.090; O 2.160 1.386 0.573; O 0.532 -1.359 2.247; H 2.135 1.516 1.535; H 2.932 0.816 0.426; H 0.196 -0.530 2.661; H 1.495 -1.323 2.352", "forms_compared_with_outer_waters": {"about": "Each is from its own search, and as DFT left it. Their free energies are by ωB97M-V and the learned potential's vibrations, and are unsure by about 10 kJ/mol. ", "forms": [{"form": "[Hg(C₂H₃O₂)₂(H₂O)₄]", "spin": "singlet", "shape": "octahedral", "donors": {"carboxyl O of C₂H₃O₂": 2, "H₂O": 4}, "free_energy_kJ_per_mol": 0}, {"form": "[Hg(C₂H₃O₂)₂(H₂O)₃]", "spin": "singlet", "shape": "square pyramidal", "donors": {"carboxyl O of C₂H₃O₂": 2, "H₂O": 3}, "free_energy_kJ_per_mol": 3}, {"form": "[Hg(C₂H₃O₂)₂(H₂O)₂]", "spin": "singlet", "shape": "seesaw", "donors": {"carboxyl O of C₂H₃O₂": 2, "H₂O": 2}, "free_energy_kJ_per_mol": 11}]}, "its_clusters_with_outer_waters": [{"its_form_in_this_cluster": {"form": "[Hg(C₂H₃O₂)₂(H₂O)₄]", "spin": "singlet", "shape": "octahedral", "donors": {"carboxyl O of C₂H₃O₂": 2, "H₂O": 4}}, "hydrogen_bonds_given_to_the_outer_waters": 4, "hydrogen_bonds_taken_from_them": 6, "ωB97M-V_charge_on_them_e": -0.09, "B3LYP-D4_bonds_to_the_centre_Å": {"carboxyl O of C₂H₃O₂": [2.209, 2.231], "H₂O": [2.465, 2.485, 2.672, 2.68]}, "ωB97M-V_chemical_potential_less_that_with_no_outer_waters_kJ_per_mol": 1.0}], "the_first_cluster's_B3LYP-D4_atoms_Å": "Hg 0.000 0.000 0.000; O -1.240 1.586 0.961; C -1.021 2.026 2.148; C -2.203 2.644 2.855; O 0.088 1.935 2.722; H -1.878 3.284 3.685; H -2.816 1.821 3.260; H -2.829 3.209 2.151; O -0.171 -1.110 -3.094; C 0.739 -1.717 -2.484; C 1.491 -2.853 -3.131; O 1.089 -1.436 -1.277; H 2.573 -2.708 -3.001; H 1.242 -2.939 -4.195; H 1.221 -3.788 -2.614; O 2.025 0.899 1.126; O -0.684 -1.416 1.898; H 1.457 1.320 1.818; H 2.463 0.129 1.564; H -0.106 -1.258 2.691; H -0.512 -2.370 1.684; O -2.240 -1.022 -1.060; H -1.847 -1.035 -1.951; H -2.777 -0.190 -0.991; O -0.354 1.503 -2.181; H -0.380 0.652 -2.673; H -1.281 1.776 -2.105; O -3.545 1.295 -0.490; H -2.766 1.555 0.052; H -4.200 0.996 0.185; O 0.968 -1.309 4.038; H 0.893 -0.471 4.554; H 1.820 -1.273 3.545; O 3.083 -1.349 2.293; H 2.852 -2.071 1.643; H 4.027 -1.445 2.489; O 0.238 -3.947 4.378; H -0.577 -4.013 4.898; H 0.469 -2.988 4.381; O -5.151 0.359 1.562; H -5.305 1.065 2.207; H -4.489 -0.237 1.987; O 2.289 -3.178 0.494; H 1.476 -3.578 0.882; H 1.942 -2.591 -0.216; O -0.064 -4.039 1.631; H -0.033 -4.169 2.608; H -0.830 -4.557 1.280; O -3.313 -1.420 2.554; H -3.398 -1.765 3.454; H -2.337 -1.358 2.376; O -3.707 -2.966 0.243; H -3.685 -2.530 1.123; H -3.191 -2.345 -0.322; O 0.622 1.139 5.262; H -0.159 1.170 5.836; H 0.336 1.552 4.412; O -2.278 -5.248 0.596; H -2.136 -5.656 -0.271; H -2.819 -4.433 0.417; O -0.920 -1.610 -5.695; H -1.867 -1.805 -5.644; H -0.645 -1.466 -4.759"}], "notes_on_the_results": {"doubts": ["[Hg(C₂H₃O₂)(H₂O)₃]⁺: In a cluster with outer waters: It has an imaginary wavenumber of 127i cm⁻¹, which was counted as real, so it may not be a minimum."]}, "run_times": ["a search by a learned potential (OrbMol-v2, with a cheap continuum), with single points and forces by B3LYP-D4 in C-PCM water in PySCF (23 atoms): 583 s on 8 vCPUs (AMD EPYC).", "relaxation of the likeliest forms by B3LYP-D4 in C-PCM water, in PySCF, 2 runs (23 to 27 atoms): 825 to 2,757 s each on 8 vCPUs (AMD EPYC).", "a search by a learned potential (OrbMol-v2, with a cheap continuum), with single points by B3LYP-D4 in C-PCM water in PySCF, 2 runs (3 to 7 atoms): 18 to 34 s each on 8 vCPUs (AMD EPYC, Intel Xeon).", "relaxation of the likeliest forms by B3LYP-D4 in C-PCM water, in PySCF, 2 runs (3 to 7 atoms): 17 to 29 s each on 4 vCPUs (AMD EPYC).", "vibrations by B3LYP-D4 in C-PCM water, in PySCF, 2 runs (3 to 7 atoms): 5 to 31 s each on 4 vCPUs (AMD EPYC).", "def2-TZVPD single points in PySCF, in four functionals in SMD water, and in ωB97M-V also in C-PCM and a vacuum, 10 runs (3 to 23 atoms): 11 to 949 s each on 4 vCPUs (AMD EPYC, Intel Xeon).", "vibrations by B3LYP-D4 in C-PCM water, in PySCF, 6 runs (15 to 23 atoms): 202 to 936 s each on 16 vCPUs (AMD EPYC, Intel Xeon).", "a search of outer waters by a learned potential (OrbMol-v2, with a cheap continuum), 8 runs (43 to 63 atoms): 577 to 1,275 s each on 32 vCPUs (AMD EPYC, Intel Xeon).", "relaxation with outer waters by B3LYP-D4 in C-PCM water, in PySCF, 7 runs (43 to 59 atoms): 378 to 1,732 s each on 16 vCPUs (AMD EPYC).", "def2-TZVPD single points in PySCF, in three functionals in SMD water, 4 runs (54 to 63 atoms): 776 to 1,473 s each on 32 vCPUs (AMD EPYC, Intel Xeon).", "def2-TZVPD single points in PySCF, in three functionals in SMD water (53 atoms): 1,257 s on 16 vCPUs (Intel Xeon).", "vibrations with outer waters by B3LYP-D4 in C-PCM water, in PySCF, 8 runs (43 to 63 atoms): 1,061 to 8,998 s each on 32 vCPUs (AMD EPYC, Intel Xeon).", "def2-TZVPD single points in PySCF, in three functionals in SMD water, 3 runs (43 atoms): 897 to 1,159 s each on 8 vCPUs (AMD EPYC).", "a search by a learned potential (OrbMol-v2, with a cheap continuum), with single points and forces by B3LYP-D4 in C-PCM water in PySCF (27 atoms): 468 s on 16 vCPUs (AMD EPYC).", "a search for forms with more bound waters by a learned potential (OrbMol-v2, with a cheap continuum), with single points by B3LYP-D4 in C-PCM water in PySCF (27 atoms): 140 s on 8 vCPUs (AMD EPYC).", "relaxation with outer waters by B3LYP-D4 in C-PCM water, in PySCF (63 atoms): 1,423 s on 32 vCPUs (AMD EPYC)."]}